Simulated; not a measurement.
{"formula": "SnTe2S6", "space_group": "C2/m", "property": "refractive index and optical absorption", "method": {"name": "r²SCAN+rVV10 by independent particles, moved to HSE06's gap, without excitons, local fields, phonons or spin–orbit coupling", "program": "dft", "known_error": "In our tests on 54 crystals with direct gaps over 1.2 eV, it missed the refractive index measured below the gap by 3% on average, while Abbe numbers were about a quarter too high, and absorption near the edge was often only half the measured."}, "notes": ["Local fields would lower the index and the absorption most for light polarised perpendicular to its layers. In our tests on four layered semiconductors, that index less the one within the layers was 0.2 to 0.6 too high, so a large birefringence may be half the real one, and a small one many times too small or of the wrong sign. If p, d or f levels of Te form a band edge, spin–orbit coupling mixes them, which can brighten a weak or forbidden transition, though not one that parity forbids, and can shrink the spread between polarisations.", "The onsets share the error of HSE06's gap. In our tests on 150 semiconductors to which it gave 1 to 4 eV, HSE06 missed the measured gap by 0.3 eV on average, and was up to about 1 eV too narrow in ionic ones.", "Coordinates of k are in the reciprocal axes of the conventional cell.", "The remaining notes are on the crystal's structure and ground state.", "Without spin–orbit coupling, a narrow gap in r²SCAN+rVV10 of a compound of Sb, Te, Hg or Tl can be too wide as well as too narrow."], "caution": "Some of these results are doubtful; see the notes after them.", "values": {"refractive_index_at_long_wavelengths": 3.49, "electronic_permittivity": 12.2, "refractive_index_at_589_nm": 4.36, "refractive_index_at_589_nm_by_polarisation": {"at 31° from a": 3.67, "at 42° from c": 4.49, "along b": 4.83}, "birefringence_at_long_wavelengths": 0.5, "birefringence_at_589_nm": 1.159, "abbe_number": null, "onset_of_direct_absorption_at_1_per_μm_eV": 1.5, "onset_above_band_gap_eV": 0.29, "onset_of_direct_absorption_at_10_per_μm_eV": 2.15, "direct_absorption_at_589_nm_per_μm": 7.5, "efficiency_of_an_ideal_solar_cell_0.5_μm_thick_by_direct_absorption_percent": 23.9}, "structure": {"cell": {"a": 16.111, "b": 3.753, "c": 7.366, "beta": 100.21}, "sites": [["Sn", "2a", 0, 0, 0], ["Te", "4i", 0.3361, 0, 0.6772], ["S", "4i", 0.1585, 0, 0.0524], ["S", "4i", 0.1547, 0, 0.5658], ["S", "4i", 0.4973, 0, 0.7528]], "relaxed_in": "r²SCAN+rVV10", "starting_structure": "a calculated one from the Alexandria database"}, "ground_state": {"method": "r²SCAN+rVV10", "program": "dft", "energy_above_hull_meV_per_atom": 63, "magnetic_order": "none"}, "notes_on_the_results": {"notes": ["Every transition is moved up by 0.37 eV, which makes the least direct gap 1.49 eV, as in HSE06. The band gap in HSE06 is 1.21 eV, and without phonons nothing is absorbed between the two.", "The transition across r²SCAN+rVV10's least direct gap, at a point near k = (0.47, 0, 0.38), is weak: its Kane energy 2|p|²/m is 0.90 eV, as a mean over polarisations. The first transition at that point whose mean Kane energy is 1 eV or more lies 1.16 eV higher.", "Some polarisation reaches 1 per μm at 1.49 eV, and at 1.73 eV all of them do, a spread of 0.24 eV. The first polarisation lies at 38° from c and the last along b, 90° apart.", "Up to 8 eV, the mean ε₂, smoothed by 0.1 eV, has peaks of 20 at 3.9 eV and 5.8 at 7.6 eV.", "Light of 589 nm lies above the direct gap, so the index there is the real part of a complex one, which we haven't tested and which can change fast with the wavelength. The mean index rises by 0.6565 from 656 to 486 nm, for an Abbe number of 5.1, which doesn't count, since the crystal absorbs at or near those wavelengths.", "Sunlight (AM1.5G) offers 39.7 mA/cm² above the band gap of 1.21 eV, of which a film 500 nm thick on a mirror, with no reflection at its front, absorbs 28.7 by direct transitions. With only the radiative loss of a perfect absorber with that gap, a film's efficiency would be 23.9%.", "Spin–orbit coupling, which is left out, narrows the least direct gap by 0.07 eV, and may move the onsets by as much."]}, "run_times": {"this_property": ["HSE06 single point with band energies (9 atoms, 80 k-points, bands at 7 k-points): 22 s on 16 vCPUs (AMD EPYC).", "r²SCAN+rVV10 single point with independent-particle optics (9 atoms, 160 k-points, 80-point k-mesh for the optics, 82 bands, k·p interpolation between the k-points): 45 s on 4 vCPUs (AMD EPYC).", "r²SCAN+rVV10 single point with independent-particle optics (9 atoms, 160 k-points, 1 k-point for the optics, 14 empty bands): 30 s on 4 vCPUs (AMD EPYC).", "Together these used 11 vCPU-minutes."]}}